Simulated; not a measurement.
{"formula": "LaAuAl4Ge2", "space_group": "R-3m", "property": "relaxed structure and formation energy", "method": {"name": "r²SCAN", "program": "our DFT code", "known_error": "On alloys and other crystals with few anions or none in our tests, it missed measured formation enthalpies by 0.05 eV per atom and volumes by 1.5% on average. Its competing phases and elements may have used one too. Put on one zero, their energies agreed within 0.13 meV per atom in nine of ten, but about one magnetic run in fifty ended in another state."}, "notes": ["A learned potential took the relaxation's first steps, and DFT finished it. No distortion of lower symmetry was looked for, except any that an order of spins or orbitals brings, so the crystal may be unstable against one.", "The values with spin–orbit coupling rest on a further run, with no atom moved. All the others leave it out. In our tests on six compounds, our DFT code and VASP differed by 0.01 eV per atom on average in the coupling's effect on the formation energy.", "The hull is built from a list of measured and predicted phases of these elements, in the same method. Most of those were relaxed by a learned potential and then loosely by DFT, which in a few left the potential's cell as it was.", "In our tests the cohesive energies of 22 transition metals missed by 0.4 eV per atom on average, and a compound carries its elements' errors in proportion.", "The states at the Fermi level are averaged over about 0.1 eV.", "A label such as Al1 counts that element's sites, in the structure's order.", "The formation energy is relative to double hcp La, fcc Au, fcc Al and diamond Ge.", "Our list of phases has no other structure of this formula, so none was compared."], "structure": {"cell": {"a": 4.245, "c": 32.007}, "sites": [["La", "3a", 0, 0, 0], ["Au", "3b", 0, 0, 0.5], ["Al", "6c", 0, 0, 0.1912], ["Al", "6c", 0, 0, 0.4193], ["Ge", "6c", 0, 0, 0.2735]], "relaxed_in": "r²SCAN", "before_relaxation": {"source": "a calculated one, made by putting other elements into a structure from the Materials Project or the Crystallography Open Database and relaxing it with the learned potential PET-OMat", "space_group": "R-3m", "cell": {"a": 4.319, "c": 31.383}, "sites": [["La", "3a", 0, 0, 0], ["Au", "3b", 0, 0, 0.5], ["Al", "6c", 0, 0, 0.1914], ["Al", "6c", 0, 0, 0.4165], ["Ge", "6c", 0, 0, 0.2735]]}}, "values": {"formation_energy_eV_per_atom": -0.548, "energy_above_hull_meV_per_atom": 0, "cohesive_energy_eV_per_atom": 4.23, "band_gap_eV": 0.0, "states_at_fermi_level_per_eV_per_atom": 0.2, "unenhanced_sommerfeld_coefficient_mJ_per_K2_per_mol_of_atoms": 0.48, "density_g_per_cm3": 5.87, "volume_Å3_per_atom": 20.81, "magnetic_order": "none", "formation_energy_with_spin_orbit_eV_per_atom": -0.566, "band_gap_with_spin_orbit_eV": 0.0, "states_at_fermi_level_with_spin_orbit_per_eV_per_atom": 0.21, "dimensions_of_bonding": 3, "is_polar": false, "nearest_neighbours_Å": {"Au–Al": 2.57, "Al–Ge": 2.59, "La–Ge": 3.11}, "neighbours": {"La": "6 Ge at 3.11 Å [octahedron, angles 86 to 94°]", "Au": "8 Al (6 at 2.57 and 2 at 2.58 Å) [cube]", "Al1": "3 Au at 2.57 Å, 1 Ge at 2.64 Å and 6 Al (3 at 2.91 and 3 at 3.04 Å)", "Al2": "1 Au at 2.58 Å, 3 Ge at 2.59 Å and 3 Al at 3.04 Å", "Ge": "4 Al (3 at 2.59 and 1 at 2.64 Å) and 3 La at 3.11 Å"}, "shortest_distances_of_other_pairs_Å": {"La–Al": 3.69}, "lowest_mixture_of_other_formulas": [{"formula": "La2AuAl6Ge4", "space_group": "R-3m", "share_of_atoms": 0.812, "formation_energy_eV_per_atom": -0.548, "structure_is_by_analogy": true}, {"formula": "AuAl2", "space_group": "Fm-3m", "share_of_atoms": 0.188, "formation_energy_eV_per_atom": -0.483, "structure_is_from": "the Materials Project"}], "energy_above_that_mixture_meV_per_atom": -12}, "notes_on_the_results": {"notes": ["The relaxed crystal is itself among the listed phases, one built by analogy with a form of NdAuAl₄Ge₂.", "No lower state came from starting with parallel or opposed spins.", "Its electrons could fill whole bands, but these overlap the next by at least 1.26 eV."]}, "run_times": {"relaxation_and_ground_state": ["The learned potential PET-MAD, first guess at the structure, which DFT may not use (8 atoms): 10 s on 4 vCPUs (AMD EPYC).", "Our DFT code, r²SCAN single point, 6 runs (8 atoms): from 9 s (242 k-points, light settings) to 17 s (675 k-points) on 4 vCPUs (AMD EPYC), summing to 73 s.", "Our DFT code, r²SCAN single point, 3 runs (16 atoms, spin-polarised, light settings): from 9 s (121 k-points) to 24 s (196 k-points) on 16 vCPUs (AMD EPYC), summing to 49 s.", "Our DFT code, r²SCAN relaxation (8 atoms, 338 k-points, 6 steps): 11 s on 16 vCPUs (AMD EPYC).", "Our DFT code, r²SCAN single point with band energies (8 atoms, 338 k-points, bands at 144 k-points): 9 s on 16 vCPUs (AMD EPYC).", "Our DFT code, r²SCAN single point with density of states (8 atoms, 121 k-points, 968-point k-mesh for the density of states): 18 s on 4 vCPUs (AMD EPYC).", "Our DFT code, r²SCAN+SOC single point with density of states (8 atoms, 121 k-points, 968-point k-mesh for the density of states): 14 s on 16 vCPUs (AMD EPYC).", "Together these used 29 vCPU-minutes."]}}